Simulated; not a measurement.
{"formula": "InTiSe2", "space_group": "P-6m2", "property": "band gap", "method": {"name": "HSE06, without phonons or spin–orbit coupling", "program": "dft", "known_error": "In our tests HSE06 left no gap in two magnets that are measured to have one of about 1 eV or more."}, "notes": ["The calculation keeps the crystal's symmetry, so it could miss a gap that needs orbitals or charges to order, or atoms to pair.", "The remaining notes are on the crystal's structure and ground state.", "Without a U, r²SCAN can turn an insulating sulfide or selenide with moments into a metal, as r²SCAN did GaV₄S₈ in our tests, though most such metals had no gap in HSE06 either.", "r²SCAN can give a metal moments that are too large, or that the real one lacks, and can choose the wrong order."], "caution": "The crystal's structure or ground state is in some doubt; see the notes after the results.", "structure": {"cell": {"a": 3.487, "c": 9.106}, "sites": [["In", "1a", 0, 0, 0], ["Ti", "1d", "1/3", "2/3", 0.5], ["Se", "2g", 0, 0, 0.3262]], "relaxed_in": "r²SCAN", "starting_structure": "a calculated one from the Open Quantum Materials Database"}, "values": {"band_gap_eV": 0.0, "sizes_of_the_largest_moments_within_atomic_spheres_μB": {"Ti": 0.44}}, "ground_state": {"method": "r²SCAN", "program": "dft", "energy_above_hull_meV_per_atom": 88, "band_gap_eV": 0.0, "magnetic_order": "ferromagnetic", "kind_of_order_is_decided_in_this_method": false}, "notes_on_the_results": {"notes": ["Neither spin has a gap at the Fermi level in HSE06.", "The remaining notes are on the crystal's structure and ground state.", "The magnetic order is undecided, since the lowest states are too close to rank with confidence."]}, "run_times": {"this_property": ["HSE06 single point with band energies, 2 runs (4 atoms, 192 k-points, bands at 8 k-points, spin-polarised): 67 to 70 s each on 16 vCPUs (Intel Xeon).", "PBEsol+U single point, 2 runs (4 atoms, 50 k-points, spin-polarised): 5 to 6 s each on 4 vCPUs (Intel Xeon).", "PBEsol+U search for the lowest filling of the orbitals (4 atoms, 50 k-points, spin-polarised, light settings): 5 s on 4 vCPUs (Intel Xeon).", "Together these used 38 vCPU-minutes."]}}